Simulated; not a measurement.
{"formula": "Nb2SnC", "space_group": "P6_3/mmc", "property": "a first look at the mean thermal expansion and, from orthorhombic up, each axis's", "method": {"name": "quasi-harmonic phonons in a learned potential, starting from the crystal as relaxed in r²SCAN", "program": "the learned potential PET-OMat", "settings": {"potential": "PET-OMat"}, "run_in": "PET-OMat", "by_quantity": ["bulk modulus: PET-OMat, Reuss's bound at 300 K, on a structure that the potential relaxed and DFT didn't", "Grüneisen parameter: PET-OMat, quasi-harmonic to first order, on a structure that the potential relaxed and DFT didn't, at 300 K", "heat capacity: PET-OMat, quasi-harmonic to first order, at constant pressure, on a structure that the potential relaxed and DFT didn't, at 300 K", "linear thermal expansion: PET-OMat, quasi-harmonic to first order, on a structure that the potential relaxed and DFT didn't, at 300 K; a mean over directions", "mean linear thermal expansion: PET-OMat, quasi-harmonic to first order, on a structure that the potential relaxed and DFT didn't; a mean over directions"], "in_general": "The potential, not DFT, relaxes the crystal, whose phonons are calculated with it pulled and pushed. Grüneisen's relation gives the expansion, at the volume of 0 K. A potential's phonons can change erratically with strain. Which axis expands most is often wrong. The potential gives the forces and stresses. Our own scripts relax the crystal and take its compliance and force constants by finite differences, phonopy interpolates those, and the scripts sum over the modes.", "caveats": ["This first-order formula was chosen here over the full quasi-harmonic one because it matched measured expansions better, and this crystal may have been among those compared."]}, "structure": {"cell": {"a": 3.265, "c": 13.789}, "sites": [["Nb", "4f", "1/3", "2/3", 0.5824], ["Sn", "2c", "1/3", "2/3", 0.25], ["C", "2a", 0, 0, 0]], "relaxed_in": "r²SCAN", "starting_structure": "a calculated one from the Materials Project"}, "values": {"mean_linear_thermal_expansion_at_300_K_by_a_learned_potential_in_10⁻⁶/K": 6.2, "mean_linear_thermal_expansion_from_300_to_1000_K_by_a_learned_potential_in_10⁻⁶/K": 6.9, "mean_Grüneisen_parameter_at_300_K_by_a_learned_potential": 1.26, "thermal_pressure_coefficient_at_300_K_by_a_learned_potential_in_MPa/K": 2.73, "Reuss_bulk_modulus_at_300_K_by_a_learned_potential_in_GPa": "141.1 (and 153.4 at 0 K without vibrations)", "heat_capacity_at_constant_pressure_at_300_K_by_a_learned_potential_in_J/(K·mol_of_atoms)": 21.2, "thermal_expansion_along_a_at_300_K_by_a_learned_potential_in_10⁻⁶/K": 14.1, "thermal_expansion_along_b_at_300_K_by_a_learned_potential_in_10⁻⁶/K": 14.1, "thermal_expansion_along_c_at_300_K_by_a_learned_potential_in_10⁻⁶/K": -9.5}, "notes_on_the_results": {"notes": ["Thermal expansion, quasi-harmonic to first order, in the learned potential PET-OMat, which learned PBE. The potential itself relaxed the crystal, to 16.08 Å³ per atom, and every value here is for that structure, which DFT didn't relax. The phonons are on a dense mesh, with the crystal pulled and pushed a little. The axes are those of its cell in P6_3/mmc, with a = 3.26 and c = 14.02 Å. The values along them are very unsure: the length of our pulls alone can part two equivalent directions by 10 × 10⁻⁶/K, as it did when hcp Zr was treated as orthorhombic. It leaves out electrons, spins, defects, melting and other changes of phase, and any anharmonicity beyond the modes' shift with strain.", "At 300 K the mean linear coefficient is 6.2 × 10⁻⁶/K: 14.1 across c and −9.5 along c. The mean coefficient is 3.5 at 100 K, 5.4 at 200 K, 6.6 at 400 K, 6.8 at 500 K, 7.0 at 700 K and 7.1 at 1000 K, and averages 6.9 from 300 to 1000 K. The modes and the stiffness are kept as at 0 K, so a real crystal's coefficient usually rises further when hot.", "At 300 K the coefficient is the mean Grüneisen parameter, 1.26, times the heat capacity, 2.16 J/(K cm³), over three times the bulk modulus, 147.0 GPa by Reuss's bound, all at the volume that zero-point motion gives at 0 K. The first two multiply to the thermal pressure coefficient, by which the pressure rises at fixed volume: 2.73 MPa/K.", "The lowest third of the modes, at 121 cm⁻¹ on average and with 62% of their kinetic energy on Sn, have a Grüneisen parameter of 1.04, and add 2.0 × 10⁻⁶/K to the mean coefficient. For the middle third (189 cm⁻¹, 86% on Nb) those are 1.59 and 2.9, and for the highest (501 cm⁻¹, 72% on C) 1.13 and 1.4.", "If the cell were held, the thermal pressure would grow by 3.45 across c and 0.88 along c, in MPa/K. The compliances that turn that into strain, at the volume of 0 K, are S₁₁ + S₁₂ = 4.63, S₁₃ = −2.18 and S₃₃ = 6.26 per TPa.", "Zero-point motion changes the static crystal's volume by +0.40%, and warming to 300 K by a further +0.36%. That takes the bulk modulus from the static crystal's 153.4 GPa to 141.1. The heat capacity at 300 K is 21.0 J/(K·mol of atoms) at constant volume, and 21.2 at constant pressure."], "on_the_method": {"caveats": ["The phonons are on a dense mesh, with the crystal pulled and pushed a little. The axes are those of its cell in P6_3/mmc, with a = 3.26 and c = 14.02 Å. The values along them are very unsure: the length of our pulls alone can part two equivalent directions by 10 × 10⁻⁶/K, as it did when hcp Zr was treated as orthorhombic. It leaves out electrons, spins, defects, melting and other changes of phase, and any anharmonicity beyond the modes' shift with strain."]}}, "run_times": {"this_calculation": ["The learned potential PET-OMat, relaxation (8 atoms): 11 s on 4 vCPUs (AMD EPYC).", "The learned potential PET-OMat, relaxation, and quasi-harmonic phonons in supercells (8-atom unit cell): 2.2 min on 4 vCPUs (AMD EPYC).", "Together these used 9.5 vCPU-minutes."]}}